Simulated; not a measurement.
{"formula": "HgGa2Se4", "space_group": "I-4", "property": "refractive index and optical absorption", "method": {"name": "r²SCAN+rVV10 by independent particles, moved to HSE06's gap, without excitons, local fields, phonons or spin–orbit coupling", "program": "dft", "known_error": "In our tests on 54 crystals with direct gaps over 1.2 eV, it missed the refractive index measured below the gap by 3% on average, while Abbe numbers were about a quarter too high, and absorption near the edge was often only half the measured."}, "notes": ["If p, d or f levels of Hg form a band edge, spin–orbit coupling mixes them, which can shrink the spread between polarisations.", "The onsets share the error of HSE06's gap. In our tests on 150 semiconductors to which it gave 1 to 4 eV, HSE06 missed the measured gap by 0.3 eV on average, and was up to about 1 eV too narrow in ionic ones.", "The remaining notes are on the crystal's structure and ground state.", "The gap in r²SCAN+rVV10 is typically 20 to 30% too narrow, by our tests.", "With spin–orbit coupling a gap in r²SCAN+rVV10 is usually too narrow, so it needn't be nearer the real one than the gap without."], "caution": "Some of these results are doubtful; see the notes after them.", "values": {"refractive_index_at_long_wavelengths": 2.72, "electronic_permittivity": 7.42, "refractive_index_at_589_nm": 3.09, "refractive_index_at_589_nm_by_polarisation": {"across c": 3.1, "along c": 3.07}, "birefringence_at_long_wavelengths": 0.045, "birefringence_at_589_nm": 0.035, "abbe_number": null, "onset_of_direct_absorption_at_1_per_μm_eV": 1.94, "onset_above_band_gap_eV": 0.04, "onset_of_direct_absorption_at_10_per_μm_eV": 2.94, "direct_absorption_at_589_nm_per_μm": 2.4, "efficiency_of_an_ideal_solar_cell_0.5_μm_thick_by_direct_absorption_percent": 23.0}, "structure": {"cell": {"a": 5.756, "c": 10.782}, "sites": [["Hg", "2a", 0, 0, 0], ["Ga", "2b", 0, 0, 0.5], ["Ga", "2c", 0, 0.5, 0.25], ["Se", "8g", 0.2227, 0.24, 0.64]], "relaxed_in": "r²SCAN+rVV10", "starting_structure": "a calculated one from the Materials Project"}, "ground_state": {"method": "r²SCAN+rVV10", "program": "dft", "energy_above_hull_meV_per_atom": 0, "magnetic_order": "none"}, "notes_on_the_results": {"notes": ["Every transition is moved up by 0.49 eV, which makes the least direct gap 1.90 eV, as in HSE06. That is also its band gap.", "The transition across r²SCAN+rVV10's least direct gap, at Γ, is allowed: its Kane energy 2|p|²/m is 7.00 eV, as a mean over polarisations (11 across c and 0.00 along c). That is summed over the 2 transitions within about 0.03 eV of the lowest.", "Some polarisation reaches 1 per μm at 1.92 eV, and at 2.14 eV all of them do, a spread of 0.22 eV. By axis, it is first reached at 1.92 eV across c and 2.14 eV along c.", "Up to 9 eV, the mean ε₂, smoothed, has peaks of 8.9 at 3.6 eV and 9.5 at 6.1 eV.", "Light of 589 nm lies above the direct gap, so the index there is the real part of a complex one, which we haven't tested and which can change fast with the wavelength. The mean index rises by 0.1325 from 656 to 486 nm, for an Abbe number of 15.8, which doesn't count, since the crystal absorbs at or near those wavelengths.", "Sunlight (AM1.5G) offers 17.0 mA/cm² above the band gap of 1.90 eV, of which a film 500 nm thick on a mirror, with no reflection at its front, absorbs 15.7. With only the radiative loss of a perfect absorber with that gap, a film's efficiency would be 23.0%.", "Spin–orbit coupling, which is left out, narrows the least direct gap by 0.15 eV, and may move the onsets by as much."]}, "run_times": {"this_property": ["HSE06 single point with band energies (7 atoms, 5×5×5 k-mesh, bands at 2 k-points): 30 s on 16 vCPUs (AMD EPYC).", "r²SCAN+rVV10 single point with independent-particle optics, 2 runs (7 atoms, 5×5×5 k-mesh): 33 s (1 k-point for the optics, 12 empty bands) and 2.6 min (33 empty bands) on 4 vCPUs (Intel Xeon).", "Together these used 21 vCPU-minutes."]}}